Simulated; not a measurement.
{"formula": "HgTe", "space_group": "F-43m", "property": "relaxed structure and ground state", "method": {"name": "revPBE", "program": "dft", "in_general": "The crystal is relaxed with density functional theory in a plane-wave PAW code, using revPBE, a GGA functional, with spin. DFT starts from a learned potential's guess (PET-MAD or PET-OMat) where that lies near the starting structure, and from the starting structure too where the guess goes far. A few collinear magnetic orders are tried wherever a moment survives, and the relaxation keeps the starting symmetry unless such an order lowers it. All this is at 0 K, for perfectly ordered crystals, without zero-point energy, spin–orbit coupling, a Hubbard U or long-range dispersion forces."}, "values": {"volume_Å3_per_atom": 38.04, "density_g_per_cm3": 7.16, "formation_energy_eV_per_atom": -0.102, "band_gap_eV": 0.0, "magnetic_order": "none"}, "structure": {"cell": {"a": 6.727}, "sites": [["Hg", "4a", 0, 0, 0], ["Te", "4c", 0.25, 0.25, 0.25]], "relaxed_in": "revPBE", "starting_structure": "a measured one from the Crystallography Open Database", "before_relaxation": {"space_group": "F-43m", "cell": {"a": 6.46}, "sites": [["Hg", "4a", 0, 0, 0], ["Te", "4c", 0.25, 0.25, 0.25]]}}, "measured": ["Measured at an unlisted temperature: a = 6.460 Å (Delves and Lewis, Journal of Physics and Chemistry of Solids 24, 549, 1963; COD 1537778). The relaxed volume is 12.9% larger."], "notes_on_the_results": {"notes": ["Relaxed HgTe: space group F-43m, 2 atoms in the primitive cell, 38.04 Å³ per atom, 7.16 g/cm³", "Neighbours: Hg has 4 Te at 2.91 Å [HgTe₄ tetrahedron]. Te has 4 Hg at 2.91 Å.", "Formation energy: −0.102 eV per atom, from fcc Hg (space group Fm-3m; revPBE puts this form 1 meV per atom lower than α-Hg) and trigonal Te (space group P3_121).", "Magnetism: no moments. No lower state came from starting with parallel spins.", "Band gap (revPBE): none, or under 0.05 eV, as the valence and conduction bands touch or nearly do. The density of states at the Fermi level, averaged over about 0.1 eV, is under 0.02 per eV per atom."]}, "run_times": {"this_calculation": ["revPBE single point, 4 runs (2 atoms): from 2 s (5×5×5 k-mesh, spin-polarised) to 16 s (9×9×9 k-mesh, spin-polarised, light settings) on 4 vCPUs (Intel Xeon), summing to 34 s.", "revPBE relaxation, 2 runs (2 atoms): 19 s (11×11×11 k-mesh, 5 steps) and 21 s (14×14×14 k-mesh, 2 steps) on 4 vCPUs (Intel Xeon).", "revPBE single point with band energies, 3 runs (2 atoms, 8×8×8 k-mesh): from 2 s (bands at 2 k-points) to 12 s (bands at 332 k-points) on 4 vCPUs (Intel Xeon), summing to 19 s.", "Together these used 6.2 vCPU-minutes."]}}